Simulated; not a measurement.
{"formula": "Sc5Pb3", "space_group": "P6_3/mcm", "property": "electric field gradients and quadrupole couplings", "method": {"name": "r²SCAN", "program": "dft", "known_error": "In our tests on 74 crystals, none a known magnet or with a U, 83 quadrupole couplings lay typically 10% from the measured ones, but small ones can be far off, and in four salts with nearly degenerate d orbitals Fe's Mössbauer splittings were mostly 1.6 to 3 times too large."}, "notes": ["The gradients are for atoms at rest. Vzz is the tensor's principal value of largest size. A coupling is the size of eQVzz/h, for the isotope's tabulated quadrupole moment Q (Stone, IAEA, INDC(NDS)-0833, 2021). A site's number counts its element's sites in the structure's order.", "Spin–orbit coupling is left out, which can move the gradients at and beside Pb. In our tests it moved some heavy elements' by next to nothing, and Bi's in Bi₂Se₃ by over half.", "We haven't compared a gradient at Pb with measurement, so the known error doesn't cover it.", "The gradients are those of the magnetic state, whose order, uneven filling of the orbitals or slight distortion can give a site a gradient or an asymmetry that the structure's symmetry forbids. Where it makes a site's atoms differ, the largest is given. An NQR line leaves out the hyperfine field of that order, which would split it."], "caution": "Some of these results are doubtful; see the notes after them.", "structure": {"cell": {"a": 8.509, "c": 6.188}, "sites": [["Sc", "4d", "1/3", "2/3", 0], ["Sc", "6g", 0.2361, 0, 0.25], ["Pb", "6g", 0.6072, 0, 0.25]], "relaxed_in": "r²SCAN", "starting_structure": "a measured one from the Crystallography Open Database"}, "values": {"sites": {"Sc1": {"Vzz_1e21_V_per_m2": -1.02, "asymmetry": 0.0, "Vzz_axis": "along c (towards a neighbouring Sc)", "isotope": "45Sc", "quadrupole_coupling_size_MHz": 5.45, "highest_NQR_line_MHz": 1.17}, "Sc2": {"Vzz_1e21_V_per_m2": -1.86, "asymmetry": 0.55, "Vzz_axis": "at right angles to c (towards a neighbouring Pb)", "isotope": "45Sc", "quadrupole_coupling_size_MHz": 9.91, "highest_NQR_line_MHz": 2.05}, "Pb": {"Vzz_1e21_V_per_m2": 26.3, "asymmetry": 0.2}}}, "ground_state": {"method": "r²SCAN", "program": "dft", "energy_above_hull_meV_per_atom": 0, "magnetic_order": "ferromagnetic", "kind_of_order_is_decided_in_this_method": false}, "notes_on_the_results": {"notes": ["At Pb, a coarser mesh of k-points may change the gradient by up to a quarter, or by 0.04 × 10²¹ V/m² where it is small.", "The remaining notes are on the crystal's structure and ground state.", "The magnetic order is undecided, since the lowest states are too close to rank with confidence. DFT often gives a metal weak moments that the real one lacks, so this one's may not be real."]}, "run_times": {"this_property": ["r²SCAN single point with electric field gradients, 2 runs (16 atoms, spin-polarised): 48 s (288 k-points) and 1.9 min (704 k-points) on 16 vCPUs (AMD EPYC)."]}}